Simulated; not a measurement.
{"formula": "Tl2MnF4", "space_group": "I4/mmm", "property": "electric field gradients and quadrupole couplings", "method": {"name": "r²SCAN+U (U = 1.7 eV on Mn)", "program": "dft", "known_error": "In our tests on 74 crystals, none a known magnet or with a U, 83 quadrupole couplings lay typically 10% from the measured ones, but small ones can be far off, and in four salts with nearly degenerate d orbitals Fe's Mössbauer splittings were mostly 1.6 to 3 times too large."}, "notes": ["The gradients are for atoms at rest. Vzz is the tensor's principal value of largest size. A coupling is the size of eQVzz/h, for the isotope's tabulated quadrupole moment Q (Stone, IAEA, INDC(NDS)-0833, 2021). A site's number counts its element's sites in the structure's order.", "Spin–orbit coupling is left out, which can move the gradients at and beside Tl. In our tests it moved some heavy elements' by next to nothing, and Bi's in Bi₂Se₃ by over half.", "We haven't compared a gradient at Tl with measurement, so the known error doesn't cover it.", "The gradients are those of the magnetic state, whose order, uneven filling of the orbitals or slight distortion can give a site a gradient or an asymmetry that the structure's symmetry forbids. Where it makes a site's atoms differ, the largest is given. An NQR line leaves out the hyperfine field of that order, which would split it.", "The remaining notes are on the crystal's structure and ground state.", "In our tests on five chlorides and bromides, the gap in r²SCAN with a U was up to 1.5 eV too narrow. We have tested no fluoride, whose gap may be several eV too narrow.", "With spin–orbit coupling a gap in r²SCAN+U is usually too narrow, so it needn't be nearer the real one than the gap without.", "r²SCAN+U can choose the wrong magnetic order, or give one to a crystal that really has none."], "structure": {"cell": {"a": 4.211, "c": 13.863}, "sites": [["Tl", "4e", 0, 0, 0.35], ["Mn", "2a", 0, 0, 0], ["F", "4c", 0, 0.5, 0], ["F", "4e", 0, 0, 0.1521]], "relaxed_in": "r²SCAN+U (U = 1.7 eV on Mn)", "starting_structure": "a guess, made by putting other elements into another crystal's structure, and relaxing or resizing it with learned potentials"}, "values": {"sites": {"Tl": {"Vzz_1e21_V_per_m2": -3.3, "asymmetry": 0.0}, "Mn": {"Vzz_1e21_V_per_m2": -0.94, "asymmetry": 0.0, "Vzz_axis": "along c (towards a neighbouring F)", "isotope": "55Mn", "quadrupole_coupling_size_MHz": 7.52, "highest_NQR_line_MHz": 2.26}, "F1": {"Vzz_1e21_V_per_m2": 5.09, "asymmetry": 0.08}, "F2": {"Vzz_1e21_V_per_m2": 2.8, "asymmetry": 0.0}}}, "ground_state": {"method": "r²SCAN+U", "program": "dft", "energy_above_hull_meV_per_atom": 18, "magnetic_order": "antiferromagnetic"}, "notes_on_the_results": {"notes": ["By Löwdin's projections, Mn's d orbitals hold 5.20 electrons, and dxy + dx²−y² − (dxz + dyz)/2 − dz² is 0.00, with z along the axis of Vzz. These counts move charge from anions to cations, so they compare only between sites with like neighbours, and to about 0.03 electron. A positive imbalance makes Vzz more positive, but uneven p orbitals, which aren't counted, often outweigh it."]}, "run_times": {"this_property": ["r²SCAN+U single point with electric field gradients (14 atoms, 200 k-points, spin-polarised): 15 s on 16 vCPUs (Intel Xeon).", "r²SCAN+U single point (14 atoms, 200 k-points, spin-polarised): 28 s on 16 vCPUs (Intel Xeon).", "Together these used 11 vCPU-minutes."]}}